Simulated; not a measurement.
{"property": "adsorption energy", "adsorbate": "C2H6", "adsorbate_name": "ethane", "adsorbate_formula": "C2H6", "surface": "a free monolayer of WS₂", "series": ["Adsorption of ethyl compounds, EtX, on a free monolayer of WS₂, changing the head group X", "Adsorption of C2H6 on layered materials, changing the material"], "definition": "The energy of the slab with one adsorbate, less those of the relaxed clean slab and the free adsorbate, so that a negative one means binding. It has no zero-point, thermal or spin–orbit term.", "method": "Plane-wave PAW DFT, with a dipole correction and Gaussian smearing of 0.01 eV, extrapolated to none. r²SCAN+rVV10 relaxed the slabs at a cutoff of 570 eV with a shifted 2×2 mesh. rev-vdW-DF2, RPBE-D3, HSE06-D3 and ωB97M-V are self-consistent single points on those structures, at 510 eV (570 for ωB97M-V). D3 is the dftd3 library's, with zero damping for RPBE and Becke–Johnson damping for HSE06. The free adsorbate is in a box, at Γ. The DFT code's cutoffs are the middle of a smooth edge, and its single points have its search for lower electronic states. The slab's runs have no spin, and that with the adsorbate was tested for a magnetic state.", "slab": "The sheet has the bulk crystal's lattice, and one atom is held so that it can't drift. Its cell has 32 S and 16 W, and one adsorbate on one side, which is 0.72 per nm².", "search": "The learned potential PET-MAD with D3 proposed poses from 80 starts and 48 further moves. DFT took a few steps in 10 trials, and went on to relax 4. The search was for the whole molecule, and didn't look for its reactions, whose products may lie much lower. Starts were put in contact, so a barrier may lie between the gas and a structure here.", "known_errors": "Against 9 measured energies of hydrocarbons, N₂ and CO on graphite or graphene, r²SCAN+rVV10 passed our check. It missed them by 0.01 eV on average (3% of their mean), and changes between like cases by 0.02 eV (7%). The other methods' errors in the energies were 6% in rev-vdW-DF2 and 6% in RPBE-D3. No other layered crystal was checked, so this case counts as unchecked. In 76 adsorptions of molecules on silicon and, less often, its oxide and nitride, mostly weak ones, the mean differences from our values corrected to CCSD(T) were 8% (0.05 eV) for r²SCAN+rVV10, 10% for rev-vdW-DF2, 12% for ωB97M-V, 15% for RPBE-D3 and 17% for HSE06-D3. In 70 random cases, two searches that were at least as thorough as this one differed by over 0.05 eV in five (by up to 1.2 eV, or about 50%), and in a sixth only one of them found a minimum with the molecule whole. So a lower structure is missed in a few per cent or more. In 25 cases, 1.3 to 2 times the area moved the energy by 0.02 eV on average (1%), and 0.19 at most. In 27 cases on nine crystalline faces, a slab half as thick again moved it by 0.01 eV on average (1%) and 0.08 at most, but on rutile TiO₂(110) the thickness moved it by up to 0.3 eV (12%).", "adsorption_energy_eV": {"r²SCAN+rVV10": -0.19, "rev-vdW-DF2": -0.19, "RPBE-D3": -0.25, "HSE06-D3": -0.29, "ωB97M-V": -0.24}, "agreement": "The 5 functionals agree on the sign. They span 0.10 eV, or 53% of r²SCAN+rVV10's value.", "in_r²SCAN+rVV10": {"geometry": {"about": "A bond here is a distance within 0.4 Å of the sum of two covalent radii, or 0.3 Å with H.", "binding": "No atom of it is within bonding distance of the surface, and it has no ordinary hydrogen bond.", "pair_that_comes_nearest_to_a_bond_ang": {"adsorbate H to surface S": 3.0}, "height_of_its_lowest_C_over_the_outermost_S_ang": 3.31, "its_most_changed_bonds_free_and_adsorbed_ang": {"C–H": [[1.091, 1.093], [1.091, 1.092], [1.091, 1.092], [1.091, 1.092]], "C–C": [[1.522, 1.521]]}, "largest_move_in_the_slab_but_for_H_ang": {"S": 0.0}, "shortest_distance_to_its_periodic_images_ang": 9.93}, "parts_of_the_energy_eV": {"straining_the_slab": 0.0, "straining_the_adsorbate": 0.0, "joining_the_two_in_those_shapes": -0.19}, "rVV10's_term_within_the_whole_eV": -0.15, "bader_charges_e": {"net_on_the_adsorbate's_atoms": -0.01}, "dipole_of_the_free_adsorbate_debye": 0.0, "shift_of_the_vacuum_level_on_adsorption_eV": -0.03, "structure": {"about": "In Å, from the slab's nearest atom, with z along the outward normal.", "cell_ang": [[12.682, 0.0, 0.0], [-6.341, 10.983, 0.0], [0.0, 0.0, 24.0]], "adsorbate": ["C -1.93 1.09 3.43", "C -3.25 1.84 3.31", "H -2.06 0.14 3.95", "H -1.19 1.67 3.98", "H -1.51 0.87 2.45", "H -3.68 2.06 4.29", "H -3.99 1.26 2.76", "H -3.13 2.79 2.78"], "nearest_atoms_of_the_slab": ["S 0.00 0.00 0.00", "S -3.17 0.00 0.00", "S -1.59 2.75 0.00", "S -4.76 2.75 0.00", "S -6.34 0.00 0.00", "S -3.17 5.49 0.00", "W -1.59 0.92 -1.56", "S -1.59 -2.75 0.00", "S 1.58 2.75 0.00", "W -4.76 0.92 -1.56"]}}, "orbital_levels_from_the_vacuum_eV": {"about": "A thin slab's edges differ from a thick crystal's, and may be those of either face. An empty level within 1.2 eV of the vacuum is left out.", "r²SCAN+rVV10": {"clean_slab_over_the_whole_zone": {"highest_filled": -5.95, "lowest_empty": -3.98}, "free_adsorbate": {"highest_filled": -8.42}, "clean_slab_on_the_mesh": {"highest_filled": -6.01, "lowest_empty": -3.9}, "with_the_adsorbate_on_the_mesh": {"highest_filled": -5.97, "lowest_empty": -3.86, "shares_of_those_on_the_adsorbate": [0.01, 0.0]}}, "HSE06": {"clean_slab_over_the_whole_zone": {"highest_filled": -6.12, "lowest_empty": -3.79}, "free_adsorbate": {"highest_filled": -9.18}, "clean_slab_on_the_mesh": {"highest_filled": -6.19, "lowest_empty": -3.69}, "with_the_adsorbate_on_the_mesh": {"highest_filled": -6.16, "lowest_empty": -3.67, "shares_of_those_on_the_adsorbate": [0.0, 0.0]}}}, "runs_below": "They are those on the slab with its adsorbate, and any that ran out of memory. The references' had like inputs, and are left out with their warnings. The first steps were stopped after six on purpose, which the DFT code can call a failure.", "run_times": ["search for poses with the learned potential PET-MAD-S 1.6.0 and D3 (56 atoms): 464 s on 16 vCPUs (AMD EPYC).", "r²SCAN+rVV10 first steps from several poses in the DFT code, 3 runs (56 atoms): 246 to 1,411 s each on 8 vCPUs (AMD EPYC, Intel Xeon).", "r²SCAN+rVV10 relaxation, 4 runs (56 atoms): 41 to 99 s each on 8 vCPUs (AMD EPYC, Intel Xeon).", "r²SCAN+rVV10 single point, 2 runs (56 atoms): 226 to 502 s each on 8 vCPUs (AMD EPYC, Intel Xeon).", "rev-vdW-DF2 and RPBE single points (56 atoms): 115 s on 8 vCPUs (Intel Xeon).", "HSE06 single point (56 atoms): 806 s on 8 vCPUs (AMD EPYC).", "run in the DFT code that needed more memory: 1,462 s on 8 vCPUs (AMD EPYC).", "ωB97M-V single point (56 atoms): 1,864 s on 16 vCPUs (AMD EPYC)."]}